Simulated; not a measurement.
{"material": "amorphous SiO₂/largely crystalline HfO₂ with an oxide layer of 50% Mo and 50% Ta", "family": "dipole layers between amorphous silica and largely crystalline hafnia", "design": {"dopant": "Mo", "codopant": "Ta", "share": 50}, "added_cations_1e14_per_cm2": {"Mo": 3.63, "Ta": 3.63}, "method": "Learned potentials made this structure. NEP89 quenched the two films, and PET-MAD relaxed them, and then, with every mass set to 25 u, melted the middle of the stack at 5000 K, held it at 3200 K for 4.5 ps, cooled it to 1400 K in 9 ps and then to 100 K, and relaxed it. r²SCAN at 500 eV (PAW, Γ point, dipole correction) then relaxed it for up to 12 steps, towards 0.12 eV/Å. Atoms tagged 0 stayed where the potentials put them, and those tagged 2 moved as one body. The undoped stacks' and crystalline oxides' values were calculated beforehand in the DFT code, with the same PAW files. A threshold shift is the vacuum step of a blank, which is the same stack with a layer of HfO₂, less this stack's.", "check_against_measurements": "This method missed its check: for six elements, differences between mean shifts were 0.32 V off, where 0.25 was allowed and predicting no change gives 0.44. That supports a large change's direction, and not its size. The other quantities are unchecked. No measured shift was compared for Mo.", "limits": "There is no silicon channel, gate metal or fixed charge, and the layer was put at the interface by hand. The potentials have no explicit long-range electrostatics. PET-MAD's energies favour large dipoles more than r²SCAN's do, so it probably exaggerates differences between layers. The slab's free faces can set its gap. The melt's height is fixed by an assumed volume for each oxide, which the added thickness mostly repeats.", "note": "This is one small glass. Its step scatters from glass to glass by 0.6 to 1.2 V, depending on the layer, so only the mean of many is a prediction. A state's shares are as the DFT code divides it among the atoms, and another division would give other shares.", "zero_of_the_shifts": "The blank only adds HfO₂ to HfO₂, which should shift nothing, yet its vacuum step lies 0.26 ± 0.05 V from that of the stack with no layer, for an unknown cause. So the zero of these shifts is unsure by about that much, and those from the blank were mostly more negative than the measured ones.", "threshold_shift_of_all_cells_V": {"mean": -0.344, "standard_error": 0.074, "cells": 125, "mean_from_the_stack_with_no_layer": -0.078}, "r2SCAN": {"vacuum_step_hafnia_less_silica_eV": -1.473, "slab_gap_eV": 2.606, "highest_filled_state_shares": {"O": 0.94, "Si": 0.0, "Hf": 0.05, "Mo": 0.0, "Ta": 0.0}, "lowest_empty_state_shares": {"O": 0.4, "Si": 0.0, "Hf": 0.02, "Mo": 0.56, "Ta": 0.01}, "threshold_shift_V": -0.154, "largest_force_left_eV_per_angstrom": 0.069, "dopants": {"Mo": {"effective_coordination_number": 3.99, "oxygen_bond_angstrom": 1.793, "share_of_its_oxygens_on_Si": 0.0, "share_of_its_oxygens_on_Hf": 0.5}, "Ta": {"effective_coordination_number": 5.23, "oxygen_bond_angstrom": 1.957, "share_of_its_oxygens_on_Si": 0.22, "share_of_its_oxygens_on_Hf": 0.39}}, "Si_O_Si_bridges": 46, "oxygens_on_one_Si": 4, "O_O_bonds": 0}, "structure_from_the_learned_potentials": {"cell_angstrom": [10.5, 10.5, 30.0], "elements": "O O O Si O Si Si Si O O O O O O Si O Si Si O O O O O O Si O Si O O Si Si Si O Si O O O Si Si O O O O O O O O Si O O O Si O Si O O O O O O Si O Si O Si O Si O Si O Si O O O O O O O Hf O O O O O O Hf Hf Hf O Hf O Hf O O Hf O O O O O O O O O O Hf O O Hf O O O O Hf O Hf Hf O O O O Hf O Hf O O Hf O O O Hf Hf O O Hf Hf Hf Hf O Hf Hf O O Hf O Mo O O O Mo O Ta O O O O Ta O O Mo Ta O Mo O O O Ta O O O O O O O", "tags": "101000111111111001111000110001010101111100111011101011100000001001110000112112112122122211111222121211211222112211112222212112211111212222212221111111111111111111111111111111", "positions_angstrom": [[5.981, 7.787, 11.324], [4.009, 0.845, 5.606], [1.398, 1.254, 11.469], [4.506, 9.771, 5.721], [3.148, 3.468, 6.073], [2.521, 4.906, 6.67], [3.117, 5.032, 9.714], [9.063, 2.982, 9.082], [5.966, 8.692, 13.84], [10.105, 5.89, 12.072], [9.259, 5.55, 14.613], [10.464, 9.227, 12.015], [1.624, 5.109, 10.424], [7.766, 9.603, 12.136], [4.664, 2.744, 11.213], [4.399, 2.02, 7.966], [7.486, 9.611, 5.912], [4.774, 0.991, 9.188], [3.866, 1.618, 12.098], [3.32, 0.579, 9.768], [9.338, 0.984, 11.313], [7.993, 0.663, 5.771], [10.472, 0.589, 6.155], [8.596, 8.468, 5.498], [6.888, 8.309, 12.576], [6.631, 5.492, 10.26], [9.773, 7.464, 6.054], [3.448, 8.718, 5.01], [9.188, 4.302, 8.183], [2.832, 0.614, 11.305], [3.411, 1.947, 6.668], [8.824, 5.824, 13.065], [0.634, 7.739, 5.164], [0.07, 2.06, 11.214], [2.069, 1.305, 7.327], [2.613, 9.569, 11.709], [1.728, 7.254, 12.21], [9.132, 9.865, 11.325], [0.867, 4.865, 11.874], [7.959, 3.27, 10.233], [2.666, 6.396, 5.962], [0.243, 10.16, 8.551], [9.012, 9.004, 9.912], [3.636, 3.62, 10.319], [0.173, 3.401, 12.115], [9.349, 5.873, 5.981], [5.713, 10.158, 9.362], [1.346, 8.577, 11.437], [1.03, 8.126, 9.896], [8.902, 1.745, 8.049], [5.595, 1.942, 10.179], [9.834, 4.478, 6.695], [4.061, 6.21, 10.316], [7.08, 4.241, 11.204], [0.005, 2.668, 9.723], [1.863, 9.152, 6.85], [10.144, 7.732, 7.631], [6.03, 9.548, 5.139], [9.42, 3.087, 5.889], [0.948, 4.583, 6.843], [9.185, 1.55, 6.449], [3.348, 5.159, 8.027], [5.588, 6.73, 10.161], [7.209, 9.273, 7.475], [2.166, 7.961, 5.735], [5.744, 3.665, 11.955], [10.311, 8.667, 8.966], [7.92, 4.626, 12.513], [1.078, 0.036, 7.211], [4.611, 9.432, 7.318], [5.838, 8.989, 8.273], [5.655, 7.423, 8.661], [8.022, 3.983, 20.278], [9.796, 7.02, 17.427], [1.707, 4.256, 24.938], [0.466, 9.679, 16.628], [0.885, 9.641, 19.186], [4.146, 0.747, 24.988], [9.817, 0.591, 19.457], [10.392, 2.501, 19.913], [1.742, 2.51, 22.981], [6.179, 6.234, 19.102], [1.706, 0.756, 24.934], [6.959, 7.751, 24.939], [0.471, 0.55, 21.296], [5.584, 4.25, 23.465], [0.335, 4.253, 23.463], [8.252, 5.999, 24.562], [0.583, 4.394, 21.387], [6.638, 2.482, 20.777], [10.241, 4.164, 17.692], [2.157, 5.973, 20.913], [6.089, 7.779, 21.185], [4.149, 4.249, 24.989], [5.583, 0.748, 23.466], [9.396, 0.752, 24.99], [2.991, 0.825, 21.147], [1.744, 9.501, 22.98], [2.566, 1.167, 16.664], [9.399, 4.251, 24.988], [6.223, 9.324, 19.028], [0.737, 7.744, 21.222], [9.715, 2.504, 23.172], [1.226, 5.893, 15.877], [8.089, 1.037, 20.419], [8.25, 9.499, 24.564], [9.72, 9.504, 23.175], [4.467, 2.499, 23.175], [7.133, 9.712, 20.839], [8.318, 0.142, 17.861], [6.994, 6.002, 22.979], [9.718, 6.002, 23.169], [1.87, 7.691, 17.759], [3.895, 3.764, 19.026], [8.944, 6.346, 20.15], [9.91, 4.444, 19.721], [8.249, 2.501, 24.565], [4.468, 9.498, 23.172], [6.995, 9.496, 22.982], [6.958, 4.253, 24.935], [1.708, 7.75, 24.932], [2.368, 9.73, 17.455], [1.744, 5.998, 22.976], [10.307, 7.72, 19.367], [5.446, 2.613, 19.253], [4.469, 5.999, 23.172], [0.332, 0.755, 23.465], [3.502, 9.458, 19.105], [3.543, 5.946, 19.169], [3.045, 4.074, 20.85], [2.171, 9.597, 20.883], [1.739, 2.353, 20.897], [9.4, 7.749, 24.985], [5.818, 0.67, 21.388], [0.335, 7.75, 23.46], [5.587, 7.748, 23.465], [2.999, 5.998, 24.561], [2.998, 2.5, 24.564], [4.148, 7.748, 24.989], [7.109, 5.814, 20.836], [3.0, 9.498, 24.563], [6.992, 2.499, 22.982], [6.955, 0.75, 24.935], [4.695, 7.815, 19.487], [3.648, 7.733, 13.622], [10.129, 9.413, 15.109], [5.082, 4.648, 17.312], [10.317, 0.339, 14.237], [1.863, 5.03, 13.192], [1.426, 2.502, 17.047], [6.097, 6.562, 15.503], [2.816, 6.177, 17.248], [7.861, 5.058, 16.974], [3.319, 9.149, 15.833], [8.415, 9.219, 15.596], [0.902, 3.09, 15.545], [2.055, 6.728, 14.019], [7.988, 7.195, 13.003], [0.905, 5.9, 19.349], [6.328, 5.885, 17.148], [4.71, 8.057, 15.16], [2.429, 2.386, 18.979], [7.194, 9.381, 17.304], [5.829, 9.668, 16.252], [0.114, 1.483, 17.681], [7.432, 7.654, 17.474], [9.928, 5.518, 16.408], [0.591, 7.966, 14.442], [3.307, 7.744, 21.003], [8.934, 9.123, 20.026], [4.58, 7.356, 17.371], [2.55, 4.234, 17.407], [5.796, 4.33, 21.382], [3.512, 6.34, 15.447]]}, "structure_after_r2SCAN": {"cell_angstrom": [10.5, 10.5, 30.0], "elements": "O O O Si O Si Si Si O O O O O O Si O Si Si O O O O O O Si O Si O O Si Si Si O Si O O O Si Si O O O O O O O O Si O O O Si O Si O O O O O O Si O Si O Si O Si O Si O Si O O O O O O O Hf O O O O O O Hf Hf Hf O Hf O Hf O O Hf O O O O O O O O O O Hf O O Hf O O O O Hf O Hf Hf O O O O Hf O Hf O O Hf O O O Hf Hf O O Hf Hf Hf Hf O Hf Hf O O Hf O Mo O O O Mo O Ta O O O O Ta O O Mo Ta O Mo O O O Ta O O O O O O O", "tags": "101000111111111001111000110001010101111100111011101011100000001001110000112112112122122211111222121211211222112211112222212112211111212222212221111111111111111111111111111111", "positions_angstrom": [[6.094, 7.748, 11.316], [4.009, 0.845, 5.606], [1.455, 1.177, 11.36], [4.506, 9.771, 5.721], [3.148, 3.468, 6.073], [2.521, 4.906, 6.67], [3.178, 5.017, 9.699], [9.079, 2.978, 9.077], [6.186, 8.599, 13.849], [10.247, 5.806, 12.046], [9.484, 5.489, 14.57], [10.559, 9.153, 12.029], [1.677, 5.069, 10.37], [7.871, 9.572, 12.142], [4.716, 2.731, 11.213], [4.399, 2.02, 7.966], [7.486, 9.611, 5.912], [4.816, 0.989, 9.168], [3.912, 1.594, 12.077], [3.382, 0.528, 9.747], [9.421, 0.931, 11.31], [7.993, 0.663, 5.771], [10.472, 0.589, 6.155], [8.596, 8.468, 5.498], [7.05, 8.24, 12.539], [6.677, 5.459, 10.254], [9.773, 7.464, 6.054], [3.448, 8.718, 5.01], [9.188, 4.302, 8.183], [2.905, 0.566, 11.282], [3.411, 1.947, 6.668], [8.975, 5.759, 13.043], [0.634, 7.739, 5.164], [0.137, 2.011, 11.174], [2.069, 1.305, 7.327], [2.7, 9.528, 11.719], [1.88, 7.193, 12.185], [9.235, 9.814, 11.331], [0.994, 4.778, 11.838], [7.995, 3.236, 10.249], [2.666, 6.396, 5.962], [0.243, 10.16, 8.551], [9.085, 8.942, 9.936], [3.696, 3.612, 10.319], [0.298, 3.322, 12.112], [9.349, 5.873, 5.981], [5.758, 10.162, 9.356], [1.447, 8.521, 11.432], [1.114, 8.125, 9.876], [8.902, 1.745, 8.049], [5.635, 1.946, 10.158], [9.834, 4.478, 6.695], [4.121, 6.186, 10.322], [7.131, 4.22, 11.213], [0.026, 2.668, 9.708], [1.863, 9.152, 6.85], [10.144, 7.732, 7.631], [6.03, 9.548, 5.139], [9.42, 3.087, 5.889], [0.948, 4.583, 6.843], [9.185, 1.55, 6.449], [3.348, 5.159, 8.027], [5.645, 6.709, 10.153], [7.209, 9.273, 7.475], [2.166, 7.961, 5.735], [5.797, 3.642, 11.969], [10.366, 8.65, 8.965], [8.004, 4.6, 12.508], [1.078, 0.036, 7.211], [4.611, 9.432, 7.318], [5.838, 8.989, 8.273], [5.655, 7.423, 8.661], [8.41, 3.8, 20.226], [10.143, 6.803, 17.392], [2.149, 4.059, 24.908], [0.794, 9.554, 16.608], [1.256, 9.454, 19.156], [4.588, 0.55, 24.958], [10.2, 0.42, 19.42], [10.782, 2.311, 19.914], [2.184, 2.312, 22.951], [6.522, 6.024, 19.072], [2.148, 0.558, 24.904], [7.401, 7.553, 24.909], [0.889, 0.355, 21.264], [6.026, 4.053, 23.435], [0.777, 4.055, 23.432], [8.694, 5.802, 24.532], [1.0, 4.213, 21.351], [7.028, 2.296, 20.727], [10.615, 4.003, 17.666], [2.557, 5.767, 20.869], [6.484, 7.579, 21.162], [4.591, 4.052, 24.959], [6.025, 0.551, 23.436], [9.838, 0.554, 24.96], [3.397, 0.628, 21.076], [2.186, 9.303, 22.95], [2.896, 1.034, 16.592], [9.841, 4.053, 24.958], [6.582, 9.133, 19.025], [1.136, 7.551, 21.183], [10.157, 2.306, 23.142], [1.524, 5.735, 15.813], [8.471, 0.849, 20.359], [8.692, 9.301, 24.534], [10.162, 9.307, 23.145], [4.909, 2.301, 23.145], [7.524, 9.519, 20.806], [8.658, -0.037, 17.837], [7.436, 5.804, 22.949], [10.16, 5.804, 23.139], [2.212, 7.532, 17.701], [4.284, 3.585, 18.944], [9.335, 6.154, 20.129], [10.299, 4.246, 19.694], [8.691, 2.303, 24.535], [4.91, 9.3, 23.142], [7.437, 9.298, 22.952], [7.4, 4.056, 24.905], [2.15, 7.552, 24.902], [2.69, 9.606, 17.447], [2.187, 5.8, 22.946], [10.682, 7.526, 19.345], [5.834, 2.442, 19.205], [4.911, 5.801, 23.142], [0.775, 0.557, 23.435], [3.857, 9.249, 19.049], [3.894, 5.759, 19.103], [3.465, 3.882, 20.79], [2.563, 9.403, 20.848], [2.157, 2.164, 20.852], [9.842, 7.552, 24.955], [6.232, 0.484, 21.362], [0.778, 7.553, 23.43], [6.029, 7.551, 23.435], [3.442, 5.801, 24.531], [3.44, 2.303, 24.534], [4.59, 7.551, 24.959], [7.495, 5.627, 20.794], [3.442, 9.3, 24.533], [7.434, 2.302, 22.952], [7.398, 0.552, 24.905], [5.072, 7.622, 19.446], [3.904, 7.579, 13.578], [10.43, 9.291, 15.105], [5.446, 4.467, 17.255], [10.544, 0.235, 14.25], [2.072, 4.918, 13.09], [1.758, 2.364, 16.984], [6.424, 6.416, 15.459], [3.13, 6.009, 17.188], [8.202, 4.866, 16.912], [3.65, 8.998, 15.844], [8.729, 8.999, 15.584], [1.145, 2.94, 15.51], [2.312, 6.594, 13.954], [8.176, 7.149, 12.942], [1.294, 5.715, 19.31], [6.676, 5.724, 17.094], [4.984, 7.883, 15.138], [2.802, 2.224, 18.918], [7.551, 9.189, 17.28], [6.165, 9.502, 16.284], [0.479, 1.321, 17.663], [7.773, 7.449, 17.483], [10.22, 5.323, 16.352], [0.907, 7.872, 14.436], [3.711, 7.539, 20.97], [9.321, 8.937, 20.0], [4.918, 7.149, 17.32], [2.903, 4.05, 17.312], [6.209, 4.136, 21.357], [3.815, 6.169, 15.384]]}, "run_times": ["melt and quench of 2 cells with the learned potential PET-MAD, 64 runs (174 atoms): 3,138 to 5,772 s each on 4 vCPUs (AMD EPYC, Intel Xeon).", "r²SCAN relaxation, 128 runs (174 atoms): 139 to 947 s each on 16 vCPUs (AMD EPYC, Intel Xeon).", "HSE06 single point, 4 runs (174 atoms): 534 to 1,585 s each on 16 vCPUs (AMD EPYC, Intel Xeon)."]}